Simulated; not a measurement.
{"formula": "MgCO3", "space_group": "R-3c", "property": "point defect", "of": {"defect": "Mg vacancy"}, "method": {"name": "HSE06 supercell at one k-point, with the atoms held where r²SCAN left them after a search in PBEsol, and corrected for its size", "program": "VASP 6.6.1, with our DFT code for the band gap and the permittivities, and pydefect 0.10.1 for the correction", "known_error": "This sort of defect wasn't checked systematically, but donors' levels deeper than 0.1 eV were 0.3 eV from measured ones on average, and anion vacancies' 0.5 eV; it binds localised holes less deeply than our study in r²SCAN, by up to 2 eV in the widest gaps."}, "notes": ["Charges from +2 to −2 were calculated, in a supercell of 110 atoms whose images lie 10.3 Å apart. There, at one mean-value k-point, away from Γ, VASP relaxed 30 defect structures with PBEsol, and then, with r²SCAN, the best at each charge that the defect held. A relaxation stops, often at its first step in the second functional, once it is predicted to gain under 4 meV more in the first or 8 meV in the second, and that gain is counted. One that runs out of steps may have up to 50 meV left. The size correction (after Kumagai and Oba) uses a static permittivity of 5.5 to 7.1 by axis.", "The remaining notes are on the crystal's structure and ground state.", "The gap in r²SCAN is typically 20 to 30% too narrow, by our tests."], "caution": "Some of these results are doubtful; see the notes after them.", "values": {"stable_charges": null, "transition_levels": null}, "structure": {"cell": {"a": 4.636, "c": 14.949}, "sites": [["Mg", "6b", 0, 0, 0], ["C", "6a", 0, 0, 0.25], ["O", "18e", 0.277, 0, 0.25]], "relaxed_in": "r²SCAN", "starting_structure": "a measured one from the Crystallography Open Database"}, "ground_state": {"method": "r²SCAN", "program": "our DFT code", "energy_above_hull_meV_per_atom": 0, "magnetic_order": "none"}, "notes_on_the_results": {"notes": ["VASP then ran HSE06 on four of the defect's structures and on the perfect cell, with the atoms held. Those are the states that were stable in r²SCAN or might become so, and the hybrid hasn't tested any other charge. The valence-band top is the perfect cell's highest level, moved by r²SCAN's step from its k-point to the true top, and the gap of 7.2 eV is HSE06's by our DFT code.", "Its levels in HSE06 aren't settled, since not every run finished soundly.", "Counting from the valence-band top, the study from r²SCAN's energies, in the same gap, has (+1/0) at 0.97 eV; (0/−1) unsettled at 0.98 eV; (−1/−2) at 2.75 eV. That study's energy at a charge of −1 isn't plain r²SCAN's, whose self-interaction tends to spread a carrier. The trapped hole's energy is taken from its orbital, as calculated in the same structure without that carrier. Not all of that study's levels are settled.", "These further numbers aren't settled. By HSE06's own states, at −1 and −2, (−1/−2) lies 1.66 eV above the valence-band top.", "The remaining notes are on the crystal's structure and ground state.", "Learned potentials relaxed some other structures of this formula and put them higher, and DFT didn't calculate them, so one may still be lower."]}, "run_times": {"this_property": ["Our DFT code, r²SCAN single point (10 atoms, 100 k-points): 6 s on 4 vCPUs (AMD EPYC).", "Our DFT code, HSE06 single point with band energies (10 atoms, 4×4×4 k-mesh, bands at 4 k-points): 15 s on 16 vCPUs (AMD EPYC).", "Our DFT code, r²SCAN single point with band energies (10 atoms, 200 k-points, bands at 4 k-points): 4 s on 4 vCPUs (AMD EPYC).", "Our DFT code, r²SCAN DFPT Γ-point phonons, permittivity and Born charges with their ground state (10 atoms, 100 k-points, further k-points of its own for the field's response): 9 s on 16 vCPUs (AMD EPYC).", "pydefect, finite-size charge corrections, 38 runs: 2 to 6 s each on 4 vCPUs, summing to 1.8 min.", "Its runs, timed or not, include those on the perfect crystal, and the semilocal search for the defect's structures."]}}